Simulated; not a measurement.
{"formula": "KZn2(BO3)Cl2", "space_group": "R32", "property": "refractive index and optical absorption", "method": {"name": "r²SCAN by independent particles, moved to HSE06's gap, without excitons, local fields, phonons or spin–orbit coupling", "program": "dft", "known_error": "In our tests on 54 crystals with direct gaps over 1.2 eV, it missed the refractive index measured below the gap by 3% on average, while Abbe numbers were about a quarter too high, and absorption near the edge was often only half the measured."}, "notes": ["The remaining notes are on the crystal's structure and ground state.", "The gap in r²SCAN is typically 20 to 30% too narrow, by our tests."], "structure": {"cell": {"a": 4.948, "c": 26.383}, "sites": [["K", "3a", 0, 0, 0], ["Zn", "6c", 0, 0, 0.1944], ["B", "3b", 0, 0, 0.5], ["O", "9e", 0.2774, 0, 0.5], ["Cl", "6c", 0, 0, 0.2798]], "relaxed_in": "r²SCAN", "starting_structure": "a calculated one from the Materials Project"}, "values": {"refractive_index_at_long_wavelengths": 1.55, "electronic_permittivity": 2.4, "refractive_index_at_589_nm": 1.56, "refractive_index_at_589_nm_by_polarisation": {"across c": 1.56, "along c": 1.58}, "birefringence_at_long_wavelengths": 0.017, "birefringence_at_589_nm": 0.019, "abbe_number": 54, "onset_of_direct_absorption_at_1_per_μm_eV": 5.99, "onset_above_band_gap_eV": 0.4, "onset_of_direct_absorption_at_10_per_μm_eV": 6.64, "direct_absorption_at_589_nm_per_μm": 0, "efficiency_of_an_ideal_solar_cell_0.5_μm_thick_by_direct_absorption_percent": 0.0}, "ground_state": {"method": "r²SCAN", "program": "dft", "energy_above_hull_meV_per_atom": 0, "magnetic_order": "none"}, "notes_on_the_results": {"notes": ["Every transition is moved up by 1.21 eV, which makes the least direct gap 5.97 eV, as in HSE06. The band gap in HSE06 is 5.59 eV, and without phonons nothing is absorbed between the two.", "The transition across r²SCAN's least direct gap, at Γ, is allowed: its Kane energy 2|p|²/m is 2.97 eV, as a mean over polarisations (4.5 across c and 0.00 along c). That is summed over the 2 transitions within about 0.03 eV of the lowest.", "Some polarisation reaches 1 per μm at 5.97 eV, and at 6.41 eV all of them do, a spread of 0.44 eV. By axis, it is first reached at 5.97 eV across c and 6.41 eV along c.", "Up to 13 eV, the mean ε₂, smoothed, has peaks of 2.7 at 9.8 eV and 2.9 at 10.8 eV.", "The onsets share the error of HSE06's gap. In our tests on crystals other than halides to which it gave 4 to 6 eV, HSE06 missed 14 measured band gaps by 0.4 eV on average, nearly always too narrow, and 28 edges of absorption by as much, either way."]}, "run_times": {"this_property": ["HSE06 single point with band energies (9 atoms, 32 k-points, bands at 1 k-point): 17 s on 16 vCPUs (AMD EPYC).", "r²SCAN single point with independent-particle optics, 2 runs (9 atoms, 108 k-points): 13 s (1 k-point for the optics, 22 empty bands) and 4.0 min (37 empty bands) on 4 vCPUs (AMD EPYC).", "Together these used 21 vCPU-minutes."]}}